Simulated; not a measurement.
{"formula": "Ag8SeCl6", "space_group": "R-3", "property": "effective masses", "method": {"name": "r²SCAN without spin–orbit coupling or phonons, as the bare bands' conductivity masses, averaged over each edge's carriers at 300 K", "program": "The DFT code and BoltzTraP2 26.3.1"}, "notes": ["A carrier's mass is the harmonic mean over directions.", "The distance to the next band is the least at one k-point, among the states within 0.1 eV of the edge.", "Coordinates of k are in the reciprocal axes of the conventional cell.", "The remaining notes are on the crystal's structure and ground state.", "r²SCAN puts Cu's and Ag's filled d levels too high, so such a compound's gap is typically 1 to 2 eV too narrow, and can close."], "caution": "Some of these results are doubtful; see the notes after them.", "values": {"electron_mass_mₑ": 0.24, "electron_masses_by_direction_mₑ": {"in the ab plane": 0.23, "along c": 0.27}, "electron_density_of_states_mass_mₑ": 0.24, "effective_density_of_conduction_states_at_300_K_per_cm3": 2.9e+18, "conduction_bottom_at": "Γ", "distance_to_the_next_conduction_band_eV": 3.11, "hole_mass_mₑ": 2.3, "hole_masses_by_direction_mₑ": {"in the ab plane": 2.4, "along c": 2.3}, "hole_density_of_states_mass_mₑ": 5.8, "effective_density_of_valence_states_at_300_K_per_cm3": 3.5e+20, "valence_top_at": "zone-boundary point k = (0.5, 0, 0.5)", "distance_to_the_next_valence_band_eV": 0.07}, "structure": {"cell": {"a": 10.911, "c": 9.5}, "sites": [["Ag", "6c", 0, 0, 0.3299], ["Ag", "18f", 0.0526, 0.235, 0.1426], ["Se", "3a", 0, 0, 0], ["Cl", "18f", 0.025, 0.2465, 0.6452]], "relaxed_in": "r²SCAN", "starting_structure": "a calculated one from the Alexandria database"}, "ground_state": {"method": "r²SCAN", "program": "dft", "energy_above_hull_meV_per_atom": 35, "magnetic_order": "none"}, "notes_on_the_results": {"notes": ["HSE06 puts the valence top at zone-boundary point k = (0.5, 0.5, 0), so the holes' masses may differ from these.", "The gap of these bands, 0.69 eV, is well under HSE06's with spin–orbit coupling, 1.38, so a light band's mass is probably too light."], "on_the_method": {"known_error": "These bands' gap is far from HSE06's, which our tests don't cover, and a light band's mass can then be off by a factor of two or more."}}, "run_times": {"this_property": ["r²SCAN single point with band energies, 6 runs (15 atoms, 100 k-points): from 8 s (bands at 91 k-points) to 68 s (bands at 320 k-points) on 16 vCPUs, summing to 3.6 min.", "BoltzTraP2, band interpolation and Boltzmann transport (15 atoms, 4 bands, 582 irreducible k-points): 16 s on 4 vCPUs (Intel Xeon).", "Together these used 58 vCPU-minutes."]}}